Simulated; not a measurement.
{"formula": "La2Pd4GaAl3", "space_group": "P-4m2", "property": "relaxed structure and formation energy", "method": {"name": "r²SCAN", "program": "dft", "known_error": "On alloys and other crystals with few anions or none in our tests, it missed measured formation enthalpies by 0.05 eV per atom and volumes by 1.5% on average. Its competing phases and elements may have used any of our builds. Put on one zero, their energies agreed within 0.13 meV per atom in nine of ten, but about one magnetic run in fifty ended in another state."}, "notes": ["A learned potential took the relaxation's first steps, and DFT finished it. No distortion of lower symmetry was looked for, except any that an order of spins or orbitals brings, so the crystal may be unstable against one.", "The hull is built from a list of measured and predicted phases of these elements, in the same method. Most of those were relaxed by a learned potential and then loosely by DFT, which in a few left the potential's cell as it was.", "In our tests the cohesive energies of 22 transition metals missed by 0.4 eV per atom on average, and a compound carries its elements' errors in proportion.", "The states at the Fermi level are averaged over about 0.1 eV.", "A label such as Pd1 counts that element's sites, in the structure's order.", "Our list of phases has no other structure of this formula, so none was compared.", "The relaxed crystal is itself among the listed phases, one from the Materials Project."], "structure": {"cell": {"a": 4.437, "c": 10.005}, "sites": [["La", "2g", 0, 0.5, 0.25], ["Pd", "1a", 0, 0, 0], ["Pd", "1b", 0.5, 0.5, 0], ["Pd", "2g", 0, 0.5, 0.6303], ["Ga", "1c", 0.5, 0.5, 0.5], ["Al", "1d", 0, 0, 0.5], ["Al", "2g", 0, 0.5, 0.8805]], "relaxed_in": "r²SCAN", "before_relaxation": {"source": "a calculated one from the Materials Project", "space_group": "P-4m2", "cell": {"a": 4.426, "c": 10.208}, "sites": [["La", "2g", 0, 0.5, 0.2522], ["Pd", "1a", 0, 0, 0], ["Pd", "1b", 0.5, 0.5, 0], ["Pd", "2g", 0, 0.5, 0.6321], ["Ga", "1c", 0.5, 0.5, 0.5], ["Al", "1d", 0, 0, 0.5], ["Al", "2g", 0, 0.5, 0.8787]]}}, "values": {"formation_energy_eV_per_atom": -0.882, "energy_above_hull_meV_per_atom": 15, "cohesive_energy_eV_per_atom": 4.67, "band_gap_eV": 0.0, "states_at_fermi_level_per_eV_per_atom": 0.68, "unenhanced_sommerfeld_coefficient_mJ_per_K2_per_mol_of_atoms": 1.6, "density_g_per_cm3": 7.2, "volume_Å3_per_atom": 19.7, "magnetic_order": "none", "dimensions_of_bonding": 3, "is_polar": false, "nearest_neighbours_Å": {"Pd–Al": 2.5, "Pd–Ga": 2.57, "La–Ga": 3.34}, "neighbours": {"La": "2 Ga at 3.34 Å, 6 Al (2 at 3.34 and 4 at 3.40 Å) and 8 Pd (4 at 3.34 and 4 at 3.36 Å)", "Pd1 and Pd2": "4 Al at 2.52 Å, 4 Pd at 3.14 Å and 4 La at 3.34 Å", "Pd3": "3 Al (1 at 2.50 and 2 at 2.57 Å), 2 Ga at 2.57 Å and 4 La at 3.36 Å", "Ga": "4 Pd at 2.57 Å, 4 Al at 3.14 Å and 4 La at 3.34 Å", "Al1": "4 Pd at 2.57 Å, 4 Ga at 3.14 Å and 4 La at 3.34 Å", "Al2": "5 Pd (1 at 2.50 and 4 at 2.52 Å) and 4 La at 3.40 Å"}, "shortest_distances_of_other_pairs_Å": {"Al–Al": 3.94}, "lowest_mixture_of_other_formulas": [{"formula": "LaPd2Al3", "space_group": "P6/mmm", "share_of_atoms": 0.3, "formation_energy_eV_per_atom": -0.877, "structure_is_from": "the Materials Project"}, {"formula": "LaPd3Al2", "space_group": "Pnma", "share_of_atoms": 0.3, "formation_energy_eV_per_atom": -0.915, "structure_is_from": "OQMD"}, {"formula": "LaPdGa", "space_group": "Pnma", "share_of_atoms": 0.3, "formation_energy_eV_per_atom": -0.89, "structure_is_by_analogy": true}, {"formula": "PdAl", "space_group": "P2_13", "share_of_atoms": 0.1, "formation_energy_eV_per_atom": -0.926, "structure_is_from": "the Materials Project"}], "energy_above_that_mixture_meV_per_atom": 15}, "notes_on_the_results": {"notes": ["The formation energy is relative to double hcp La, fcc Pd (ferromagnetic in r²SCAN, unlike the real metal; the moments lower that metal by about 10 meV per Pd atom), α-Ga and fcc Al.", "No lower state came from starting with parallel or opposed spins."]}, "run_times": {"relaxation_and_ground_state": ["The learned potential PET-MAD, first guess at the structure, which DFT may not use (10 atoms): 14 s on 4 vCPUs (Intel Xeon).", "r²SCAN single point, 8 runs (10 atoms): from 13 s (196 k-points, light settings) to 37 s (192 k-points, spin-polarised, light settings) on 4 vCPUs (AMD EPYC), summing to 2.6 min.", "r²SCAN single point, 4 runs (20 atoms, spin-polarised, light settings): from 15 s (98 k-points) to 28 s (96 k-points) on 16 vCPUs (AMD EPYC), summing to 81 s.", "r²SCAN relaxation (10 atoms, 196 k-points, 4 steps): 20 s on 4 vCPUs (AMD EPYC).", "r²SCAN single point with band energies (10 atoms, 256 k-points, bands at 115 k-points): 14 s on 16 vCPUs (AMD EPYC).", "Together these used 38 vCPU-minutes."]}}